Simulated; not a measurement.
{"formula": "Zr5In3Se", "space_group": "P6_3/mcm", "property": "electric field gradients and quadrupole couplings", "method": {"name": "r²SCAN", "program": "dft", "known_error": "In our tests on 74 crystals, 83 quadrupole couplings of various elements lay typically 10% from the measured ones, and within 25% four times in five, though small ones can be far off."}, "notes": ["The gradients are for atoms at rest. Vzz is the tensor's principal value of largest size. A coupling is the size of eQVzz/h, for the isotope's tabulated quadrupole moment Q (Stone, IAEA, INDC(NDS)-0833, 2021). A site's number counts its element's sites in the structure's order.", "Spin–orbit coupling is left out, which can move the gradients at and beside In. In our tests it moved some heavy elements' by next to nothing, and Bi's in Bi₂Se₃ by over half."], "caution": "Some of these results are doubtful; see the notes after them.", "values": {"sites": {"Zr1": {"Vzz_1e21_V_per_m2": -4.83, "asymmetry": 0.0, "isotope": "91Zr", "quadrupole_coupling_size_MHz": 20.5, "highest_NQR_line_MHz": 6.16}, "Zr2": {"Vzz_1e21_V_per_m2": -3.92, "asymmetry": 0.99, "isotope": "91Zr", "quadrupole_coupling_size_MHz": 16.7, "highest_NQR_line_MHz": 4.42}, "In": {"Vzz_1e21_V_per_m2": 7.71, "asymmetry": 0.4, "Vzz_axis": "along c", "isotope": "115In", "quadrupole_coupling_size_MHz": 144, "highest_NQR_line_MHz": 23.7}, "Se": {"Vzz_1e21_V_per_m2": -7.44, "asymmetry": 0.0}}}, "structure": {"cell": {"a": 8.625, "c": 6.146}, "sites": [["Zr", "4d", "1/3", "2/3", 0], ["Zr", "6g", 0.2565, 0, 0.25], ["In", "6g", 0.6041, 0, 0.25], ["Se", "2b", 0, 0, 0]], "relaxed_in": "r²SCAN", "starting_structure": "a guess, made by putting other elements into another crystal's structure, and relaxing or resizing it with learned potentials"}, "ground_state": {"method": "r²SCAN", "program": "dft", "energy_above_hull_meV_per_atom": 0, "magnetic_order": "none"}, "notes_on_the_results": {"notes": ["By Löwdin's projections, In's p orbital along the axis of Vzz holds 0.82 electrons, and the two across it 0.91 each on average. These counts move charge from anions to cations, so they compare only between sites with like neighbours, and to about 0.03 electron. In our tests an imbalance of under 0.2 electron followed the gradient poorly.", "At Zr1, Zr2 and Se, a coarser mesh of k-points may change the gradient by up to a quarter, or by 0.04 × 10²¹ V/m² where it is small.", "Where the asymmetry is near 1, Vzz's sign and axis say little."]}, "run_times": {"this_property": ["r²SCAN single point with electric field gradients, 2 runs (18 atoms): 16 s (288 k-points) and 21 s (704 k-points) on 16 vCPUs (AMD EPYC).", "r²SCAN single point (18 atoms, 288 k-points): 22 s on 16 vCPUs (AMD EPYC).", "Together these used 16 vCPU-minutes."]}}